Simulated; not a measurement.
{"material": "amorphous Ti₀.₈Hf₀.₂O₁.₂₂N₀.₅₂ on Si", "family": "amorphous insulators on silicon, germanium and other cubic channels", "design": {"channel": "Si", "host": "Ti", "guest": "Hf", "share": 0.2, "nitrogen": 0.3}, "what": "one periodic stack of amorphous Ti₀.₈Hf₀.₂O₁.₂₂N₀.₅₂ and Si(001), with two interfaces", "formula": "Hf9Ti36N28O64Si88", "method": "A stack is periodic, with two abrupt interfaces on Si(001), and has no native oxide, interlayer, hydrogen or fixed charge. The insulator has just enough extra anions to take the electrons of the faces' cut bonds. The insulator was melted and quenched between the faces by the learned potential PET-MAD, with every mass set to 25 u, under restraints that keep the channel whole, its back bonds free of anions, the anions apart and the film unpolarised. Then r²SCAN relaxed it for up to about eight steps at one k-point, with the channel's inner planes held, and lined up the two sides by the potentials at their atoms. The insulator's edges are medians over 5 cells of the glass alone, which PET-MAD quenched and r²SCAN relaxed. They are from PBE0 with 1/ε∞ of exact exchange, in one snapshot of PET-MAD's zero-point and 300 K vibrations. The channel's edges are HSE06's at r²SCAN's lattice, with the valence edge raised as spin–orbit coupling raises r²SCAN's. The code is our DFT code, but for the channel's lattice and spin–orbit shift and the glass's ε∞, which are VASP's.", "check_against_measurements": {"summary": "This method failed its check, against internal photoemission from one group on 12 channels and photoemission from seven groups on silicon. Between channels, a change in the insulator's conduction edge over the channel's valence edge was 0.68 eV off (root mean square), where 0.5 was allowed and predicting no change gives 0.70. A change of insulator was 0.69 eV off for electrons, against 0.64, and 0.87 for holes, against 0.92. Without silica, both were about twice as far off as predicting no change. Against internal photoemission, the conduction edges of insulators other than silica lay 0.5 eV too low on silicon, on average, and 0.5 eV too high on germanium. Barriers for holes were 0.7 eV too high on average, and Al₂O₃'s and HfO₂'s on silicon 0.9 to 2.3 eV too high. Nine of the alloy channels weren't compared, SiGe among them. The channel's gap, which the barrier for electrons subtracts, is unchecked, as are the density, the permittivity and the bonds.", "properties": {}}, "caveats": ["The potential feels no long-range field, and it sets where the ions near the interface end up, and so the interface's dipole. Melting eight pairs again in r²SCAN moved their mean barriers by up to 0.7 eV, and the standard errors leave that out.", "A stack has a gap if r²SCAN gives it over 0.3 eV at its one k-point. The others are averaged in, and the mean is unsound if they are the majority.", "By our own rule, a cell is partly crystallised if its cations' strongest Bragg peak is over half a perfect crystal's. Glassy ones have 0.15 to 0.4 of it, and some lie between.", "The hybrid's gaps of these glasses can miss those of real films by about 2 eV either way. Silica's is 9.9 eV against a measured 8.9 (Afanas'ev and Stesmans, 2000)."], "against_photoemission": "This very pair wasn't compared. In the check's TiO₂ on Si, the barrier for holes is 1.13 eV above one group's measured value. Nitrogen moves the valence edge, and this design may miss by another amount.", "this_stack": {"electron_barrier_ev": null, "hole_barrier_ev": null, "r2scan_gap_at_one_k_point_ev": 0.118}, "mean_of_all_stacks": {"electron_barrier_ev": null, "hole_barrier_ev": null, "percent_with_a_gap": 30.0}, "partly_crystallised": false, "strongest_bragg_peak_of_the_cations": 0.31, "mean_atom_of_the_channel_faces": {"bonds_to_insulator_anions": 2.0, "bonds_to_insulator_cations": 0.188, "bonds_along_the_face": 0.0, "share_with_under_four_bonds": 0.0}, "largest_force_left_ev_angstrom": 0.05, "quench_ps": 13.8, "structure_from_learned_potential": {"lattice_angstrom": [[10.88, 0.0, 0.0], [0.0, 10.88, 0.0], [0.0, 0.0, 29.649]], "sites_fractional": [["Si", 0.9578, 0.9736, 0.4719], ["Si", 0.267, 0.2681, 0.4579], ["Si", 0.9895, 0.4609, 0.4604], ["Si", 0.2485, 0.7759, 0.4563], ["Si", 0.4711, 0.958, 0.4591], ["Si", 0.7553, 0.2885, 0.46], ["Si", 0.4679, 0.4854, 0.4586], ["Si", 0.7681, 0.7459, 0.458], ["Si", 0.122, 0.3616, 0.4103], ["Si", 0.3758, 0.1174, 0.416], ["Si", 0.1135, 0.8945, 0.4152], ["Si", 0.3584, 0.6266, 0.4133], ["Si", 0.621, 0.3897, 0.4118], ["Si", 0.8635, 0.1254, 0.4207], ["Si", 0.6229, 0.8617, 0.4141], ["Si", 0.889, 0.6157, 0.4139], ["Si", 0.9918, 0.2379, 0.3684], ["Si", 0.2471, 0.0044, 0.3676], ["Si", 0.0033, 0.753, 0.3686], ["Si", 0.2434, 0.4964, 0.3666], ["Si", 0.5005, 0.2485, 0.369], ["Si", 0.7461, 0.9985, 0.37], ["Si", 0.4948, 0.7435, 0.3675], ["Si", 0.7535, 0.505, 0.3667], ["Si", 0.125, 0.125, 0.3211], ["Si", 0.375, 0.375, 0.3211], ["Si", 0.125, 0.625, 0.3211], ["Si", 0.375, 0.875, 0.3211], ["Si", 0.625, 0.125, 0.3211], ["Si", 0.875, 0.375, 0.3211], ["Si", 0.625, 0.625, 0.3211], ["Si", 0.875, 0.875, 0.3211], ["Si", 0.0, 0.0, 0.2752], ["Si", 0.25, 0.25, 0.2752], ["Si", 0.0, 0.5, 0.2752], ["Si", 0.25, 0.75, 0.2752], ["Si", 0.5, 0.0, 0.2752], ["Si", 0.75, 0.25, 0.2752], ["Si", 0.5, 0.5, 0.2752], ["Si", 0.75, 0.75, 0.2752], ["Si", 0.125, 0.375, 0.2293], ["Si", 0.375, 0.125, 0.2293], ["Si", 0.125, 0.875, 0.2293], ["Si", 0.375, 0.625, 0.2293], ["Si", 0.625, 0.375, 0.2293], ["Si", 0.875, 0.125, 0.2293], ["Si", 0.625, 0.875, 0.2293], ["Si", 0.875, 0.625, 0.2293], ["Si", 0.0, 0.25, 0.1835], ["Si", 0.25, 0.0, 0.1835], ["Si", 0.0, 0.75, 0.1835], ["Si", 0.25, 0.5, 0.1835], ["Si", 0.5, 0.25, 0.1835], ["Si", 0.75, 0.0, 0.1835], ["Si", 0.5, 0.75, 0.1835], ["Si", 0.75, 0.5, 0.1835], ["Si", 0.125, 0.125, 0.1376], ["Si", 0.375, 0.375, 0.1376], ["Si", 0.125, 0.625, 0.1376], ["Si", 0.375, 0.875, 0.1376], ["Si", 0.625, 0.125, 0.1376], ["Si", 0.875, 0.375, 0.1376], ["Si", 0.625, 0.625, 0.1376], ["Si", 0.875, 0.875, 0.1376], ["Si", 0.0034, 0.9953, 0.0907], ["Si", 0.2523, 0.2508, 0.0884], ["Si", 0.0071, 0.4915, 0.0903], ["Si", 0.2549, 0.7477, 0.0893], ["Si", 0.4923, 0.0023, 0.0917], ["Si", 0.755, 0.2478, 0.0905], ["Si", 0.5008, 0.4942, 0.0918], ["Si", 0.7517, 0.7489, 0.0937], ["Si", 0.1314, 0.3713, 0.0381], ["Si", 0.3746, 0.1242, 0.0405], ["Si", 0.126, 0.8708, 0.0425], ["Si", 0.3847, 0.6185, 0.0438], ["Si", 0.626, 0.3722, 0.0453], ["Si", 0.8778, 0.1162, 0.0439], ["Si", 0.6151, 0.8667, 0.0513], ["Si", 0.8773, 0.6215, 0.0501], ["Si", 0.0175, 0.22, 0.9949], ["Si", 0.2304, 0.0127, 0.9947], ["Si", 0.0114, 0.7215, 0.0002], ["Si", 0.2427, 0.527, 0.9933], ["Si", 0.5396, 0.2171, 0.9976], ["Si", 0.7277, 0.9935, 0.0053], ["Si", 0.5337, 0.7224, 0.9991], ["Si", 0.7357, 0.5221, 0.0036], ["Ti", 0.0083, 0.6105, 0.6363], ["O", 0.6531, 0.9283, 0.8122], ["Ti", 0.5718, 0.7887, 0.8424], ["O", 0.6975, 0.6308, 0.6399], ["Ti", 0.2549, 0.6074, 0.7928], ["O", 0.7174, 0.6697, 0.5017], ["O", 0.9825, 0.0128, 0.707], ["N", 0.308, 0.3935, 0.6797], ["O", 0.6867, 0.9114, 0.6574], ["Ti", 0.8888, 0.3241, 0.6789], ["N", 0.9723, 0.9979, 0.5303], ["O", 0.1155, 0.2136, 0.8733], ["O", 0.7535, 0.8933, 0.9654], ["O", 0.2151, 0.8378, 0.7084], ["O", 0.4976, 0.5317, 0.5098], ["O", 0.663, 0.3091, 0.795], ["O", 0.8934, 0.0244, 0.9035], ["N", 0.9064, 0.749, 0.6731], ["O", 0.7192, 0.3312, 0.6636], ["N", 0.55, 0.0783, 0.7592], ["O", 0.0613, 0.4867, 0.5975], ["Ti", 0.1357, 0.6099, 0.9163], ["Ti", 0.4568, 0.1277, 0.7073], ["Ti", 0.8574, 0.9085, 0.6774], ["N", 0.9196, 0.6526, 0.565], ["Ti", 0.9339, 0.9901, 0.7747], ["O", 0.3315, 0.0308, 0.8129], ["Ti", 0.9095, 0.1182, 0.5757], ["N", 0.847, 0.3229, 0.7392], ["N", 0.1227, 0.625, 0.981], ["O", 0.8116, 0.4438, 0.9663], ["O", 0.662, 0.0993, 0.8719], ["O", 0.3926, 0.5738, 0.7611], ["N", 0.3101, 0.6795, 0.5548], ["O", 0.0328, 0.6803, 0.8461], ["O", 0.9601, 0.2513, 0.9443], ["O", 0.9427, 0.7451, 0.9507], ["O", 0.1695, 0.6365, 0.6603], ["O", 0.9387, 0.1902, 0.6386], ["O", 0.6363, 0.1039, 0.9889], ["N", 0.9139, 0.8726, 0.8211], ["O", 0.4752, 0.2432, 0.5686], ["O", 0.4692, 0.9204, 0.8721], ["N", 0.7396, 0.1221, 0.5722], ["O", 0.4665, 0.9316, 0.7016], ["Ti", 0.0964, 0.8448, 0.8381], ["Ti", 0.9124, 0.4341, 0.5462], ["N", 0.0671, 0.4802, 0.5114], ["O", 0.4227, 0.1549, 0.6441], ["Hf", 0.6018, 0.2878, 0.8876], ["N", 0.7926, 0.3258, 0.8723], ["O", 0.9854, 0.2776, 0.5602], ["Hf", 0.5125, 0.068, 0.8283], ["O", 0.5136, 0.2822, 0.7152], ["Ti", 0.1602, 0.3286, 0.5575], ["Ti", 0.7481, 0.6515, 0.5628], ["Ti", 0.7045, 0.9648, 0.5977], ["O", 0.866, 0.8524, 0.4747], ["Ti", 0.3609, 0.8408, 0.9121], ["Ti", 0.8813, 0.4325, 0.9104], ["O", 0.2997, 0.957, 0.9502], ["Ti", 0.6116, 0.9233, 0.7483], ["O", 0.9654, 0.4002, 0.8112], ["Hf", 0.1269, 0.6347, 0.5466], ["O", 0.7592, 0.8329, 0.5651], ["O", 0.5377, 0.4594, 0.8841], ["O", 0.4327, 0.6555, 0.6833], ["O", 0.4743, 0.8201, 0.7786], ["Ti", 0.7896, 0.6392, 0.6977], ["Ti", 0.4289, 0.567, 0.5642], ["Ti", 0.3163, 0.0433, 0.6118], ["Ti", 0.3764, 0.3195, 0.6177], ["N", 0.9162, 0.5039, 0.6792], ["N", 0.35, 0.859, 0.6242], ["Hf", 0.5216, 0.7921, 0.653], ["N", 0.0505, 0.4669, 0.9003], ["O", 0.1382, 0.73, 0.4909], ["Ti", 0.9388, 0.8546, 0.569], ["Ti", 0.1823, 0.1044, 0.8228], ["N", 0.1122, 0.1017, 0.9738], ["Hf", 0.3102, 0.9147, 0.7568], ["O", 0.224, 0.2249, 0.6037], ["O", 0.2924, 0.1162, 0.7234], ["O", 0.123, 0.9872, 0.8738], ["N", 0.3715, 0.8492, 0.4806], ["N", 0.7491, 0.4692, 0.5738], ["O", 0.6499, 0.6668, 0.8058], ["Ti", 0.399, 0.5388, 0.8879], ["Ti", 0.037, 0.107, 0.9148], ["O", 0.5371, 0.9661, 0.5907], ["Ti", 0.0641, 0.1223, 0.6714], ["O", 0.5236, 0.2714, 0.9477], ["O", 0.823, 0.5928, 0.8904], ["Ti", 0.2001, 0.8222, 0.6484], ["N", 0.2936, 0.5229, 0.9374], ["N", 0.8625, 0.385, 0.4846], ["N", 0.1963, 0.2614, 0.7925], ["O", 0.3062, 0.0054, 0.5553], ["O", 0.4444, 0.6935, 0.8698], ["O", 0.0845, 0.7768, 0.5984], ["Ti", 0.2927, 0.55, 0.698], ["Hf", 0.1255, 0.3772, 0.8438], ["Ti", 0.5832, 0.1483, 0.5408], ["O", 0.6559, 0.2339, 0.4961], ["O", 0.2056, 0.244, 0.5078], ["O", 0.5338, 0.7109, 0.5838], ["O", 0.3734, 0.3705, 0.466], ["N", 0.1631, 0.5207, 0.7508], ["N", 0.7254, 0.8074, 0.878], ["Hf", 0.8454, 0.6902, 0.8322], ["O", 0.2136, 0.7646, 0.8931], ["Hf", 0.4131, 0.85, 0.5514], ["O", 0.8733, 0.6223, 0.7643], ["Ti", 0.5558, 0.6382, 0.7503], ["O", 0.2676, 0.5062, 0.8441], ["Ti", 0.7745, 0.7433, 0.9367], ["Ti", 0.821, 0.2835, 0.8121], ["Ti", 0.6628, 0.3501, 0.7327], ["O", 0.531, 0.0053, 0.5073], ["O", 0.4572, 0.7742, 0.9559], ["O", 0.641, 0.7535, 0.7148], ["N", 0.0715, 0.271, 0.704], ["Ti", 0.2236, 0.2847, 0.7306], ["O", 0.4643, 0.228, 0.851], ["N", 0.6621, 0.6457, 0.9772], ["O", 0.1663, 0.0033, 0.6408], ["Ti", 0.7852, 0.9799, 0.8609], ["N", 0.1092, 0.9825, 0.7858], ["O", 0.2985, 0.4293, 0.5725], ["O", 0.8639, 0.1123, 0.8109], ["Hf", 0.9767, 0.4785, 0.7488], ["O", 0.7894, 0.9372, 0.7381], ["O", 0.2301, 0.777, 0.7984], ["N", 0.8985, 0.9668, 0.6153], ["N", 0.6513, 0.5178, 0.7256], ["Ti", 0.6644, 0.4633, 0.6273], ["O", 0.4984, 0.457, 0.6153]]}, "structure_after_r2scan": {"lattice_angstrom": [[10.88, 0.0, 0.0], [0.0, 10.88, 0.0], [0.0, 0.0, 29.649]], "sites_fractional": [["Si", 0.962, 0.9769, 0.4691], ["Si", 0.2741, 0.267, 0.4527], ["Si", 0.9973, 0.4631, 0.4601], ["Si", 0.2556, 0.7739, 0.455], ["Si", 0.4759, 0.9535, 0.455], ["Si", 0.7627, 0.2919, 0.4578], ["Si", 0.4692, 0.4865, 0.4581], ["Si", 0.769, 0.7571, 0.4497], ["Si", 0.1262, 0.3645, 0.4087], ["Si", 0.3814, 0.1157, 0.4138], ["Si", 0.1182, 0.894, 0.4153], ["Si", 0.3628, 0.6266, 0.4124], ["Si", 0.6239, 0.3931, 0.4119], ["Si", 0.8697, 0.13, 0.4196], ["Si", 0.6236, 0.8658, 0.408], ["Si", 0.8959, 0.6183, 0.4137], ["Si", 0.9944, 0.2411, 0.3672], ["Si", 0.2482, 0.0044, 0.3668], ["Si", 0.0069, 0.755, 0.3678], ["Si", 0.2468, 0.4992, 0.3656], ["Si", 0.5039, 0.2512, 0.3683], ["Si", 0.7502, 0.0037, 0.3682], ["Si", 0.4944, 0.7429, 0.3653], ["Si", 0.7569, 0.5076, 0.3666], ["Si", 0.125, 0.125, 0.3211], ["Si", 0.375, 0.375, 0.3211], ["Si", 0.125, 0.625, 0.3211], ["Si", 0.375, 0.875, 0.3211], ["Si", 0.625, 0.125, 0.3211], ["Si", 0.875, 0.375, 0.3211], ["Si", 0.625, 0.625, 0.3211], ["Si", 0.875, 0.875, 0.3211], ["Si", 0.0, 0.0, 0.2752], ["Si", 0.25, 0.25, 0.2752], ["Si", 0.0, 0.5, 0.2752], ["Si", 0.25, 0.75, 0.2752], ["Si", 0.5, 0.0, 0.2752], ["Si", 0.75, 0.25, 0.2752], ["Si", 0.5, 0.5, 0.2752], ["Si", 0.75, 0.75, 0.2752], ["Si", 0.125, 0.375, 0.2293], ["Si", 0.375, 0.125, 0.2293], ["Si", 0.125, 0.875, 0.2293], ["Si", 0.375, 0.625, 0.2293], ["Si", 0.625, 0.375, 0.2293], ["Si", 0.875, 0.125, 0.2293], ["Si", 0.625, 0.875, 0.2293], ["Si", 0.875, 0.625, 0.2293], ["Si", 0.0, 0.25, 0.1835], ["Si", 0.25, 0.0, 0.1835], ["Si", 0.0, 0.75, 0.1835], ["Si", 0.25, 0.5, 0.1835], ["Si", 0.5, 0.25, 0.1835], ["Si", 0.75, 0.0, 0.1835], ["Si", 0.5, 0.75, 0.1835], ["Si", 0.75, 0.5, 0.1835], ["Si", 0.125, 0.125, 0.1376], ["Si", 0.375, 0.375, 0.1376], ["Si", 0.125, 0.625, 0.1376], ["Si", 0.375, 0.875, 0.1376], ["Si", 0.625, 0.125, 0.1376], ["Si", 0.875, 0.375, 0.1376], ["Si", 0.625, 0.625, 0.1376], ["Si", 0.875, 0.875, 0.1376], ["Si", 0.0019, 0.998, 0.0914], ["Si", 0.2514, 0.2507, 0.0898], ["Si", 0.0059, 0.4929, 0.0914], ["Si", 0.2534, 0.7504, 0.0903], ["Si", 0.4919, 0.0035, 0.0925], ["Si", 0.7534, 0.2502, 0.0911], ["Si", 0.5011, 0.4957, 0.093], ["Si", 0.7499, 0.7502, 0.094], ["Si", 0.1311, 0.3731, 0.0404], ["Si", 0.3738, 0.1263, 0.0421], ["Si", 0.1255, 0.8747, 0.0438], ["Si", 0.3875, 0.6243, 0.0463], ["Si", 0.6261, 0.377, 0.0461], ["Si", 0.8773, 0.1209, 0.045], ["Si", 0.6159, 0.8717, 0.0517], ["Si", 0.8761, 0.6226, 0.0511], ["Si", 0.0173, 0.225, 0.9976], ["Si", 0.2291, 0.017, 0.9968], ["Si", 0.0115, 0.7253, 0.0035], ["Si", 0.2442, 0.5278, 0.9996], ["Si", 0.5359, 0.2225, 0.0008], ["Si", 0.7266, 0.0024, 0.0069], ["Si", 0.5335, 0.7287, 0.0004], ["Si", 0.7347, 0.5277, 0.004], ["Ti", 0.0277, 0.6249, 0.6468], ["O", 0.6481, 0.9512, 0.8142], ["Ti", 0.5735, 0.8048, 0.8452], ["O", 0.6896, 0.6298, 0.6483], ["Ti", 0.2574, 0.6394, 0.8053], ["O", 0.7006, 0.6843, 0.4911], ["O", 0.9814, 0.0141, 0.7065], ["N", 0.3103, 0.406, 0.7028], ["O", 0.6981, 0.8927, 0.6506], ["Ti", 0.912, 0.3407, 0.6811], ["N", 0.9805, 0.9944, 0.5283], ["O", 0.1194, 0.2278, 0.8766], ["O", 0.7517, 0.9043, 0.9659], ["O", 0.2417, 0.8583, 0.7098], ["O", 0.4965, 0.5358, 0.5095], ["O", 0.6669, 0.3044, 0.7914], ["O", 0.8916, 0.0373, 0.9049], ["N", 0.9086, 0.7529, 0.6749], ["O", 0.745, 0.3639, 0.6602], ["N", 0.5031, 0.0713, 0.7632], ["O", 0.0385, 0.5187, 0.5993], ["Ti", 0.1469, 0.6125, 0.9238], ["Ti", 0.469, 0.1205, 0.7029], ["Ti", 0.8574, 0.9125, 0.6763], ["N", 0.9271, 0.6785, 0.5421], ["Ti", 0.9248, 0.0083, 0.7739], ["O", 0.3199, 0.0578, 0.8199], ["Ti", 0.9159, 0.1201, 0.5747], ["N", 0.86, 0.3354, 0.7407], ["N", 0.1243, 0.6266, 0.9869], ["O", 0.8034, 0.4493, 0.9645], ["O", 0.6599, 0.1163, 0.8754], ["O", 0.3918, 0.5945, 0.7721], ["N", 0.3123, 0.6872, 0.5573], ["O", 0.0302, 0.7017, 0.841], ["O", 0.96, 0.2572, 0.9468], ["O", 0.9425, 0.7516, 0.9543], ["O", 0.1861, 0.6471, 0.6673], ["O", 0.9298, 0.198, 0.6379], ["O", 0.6349, 0.112, 0.9898], ["N", 0.9015, 0.8908, 0.8191], ["O", 0.4759, 0.2412, 0.5589], ["O", 0.4635, 0.9335, 0.8733], ["N", 0.7498, 0.1234, 0.5672], ["O", 0.5109, 0.9516, 0.693], ["Ti", 0.0844, 0.8667, 0.8352], ["Ti", 0.9169, 0.4358, 0.5452], ["N", 0.0764, 0.4732, 0.5125], ["O", 0.4167, 0.1637, 0.6399], ["Hf", 0.6016, 0.2997, 0.8935], ["N", 0.7874, 0.3434, 0.8723], ["O", 0.9931, 0.2818, 0.5605], ["Hf", 0.5052, 0.086, 0.8335], ["O", 0.5706, 0.2491, 0.7043], ["Ti", 0.1643, 0.3252, 0.5484], ["Ti", 0.7619, 0.6653, 0.5476], ["Ti", 0.7124, 0.9658, 0.595], ["O", 0.8567, 0.8687, 0.4683], ["Ti", 0.359, 0.8477, 0.914], ["Ti", 0.8774, 0.4526, 0.9096], ["O", 0.2979, 0.9629, 0.9517], ["Ti", 0.6062, 0.9331, 0.7508], ["O", 0.9649, 0.4176, 0.816], ["Hf", 0.1291, 0.6363, 0.5471], ["O", 0.7662, 0.8368, 0.5621], ["O", 0.5445, 0.4761, 0.8918], ["O", 0.4453, 0.6636, 0.6928], ["O", 0.4732, 0.8305, 0.7763], ["Ti", 0.7879, 0.6438, 0.7023], ["Ti", 0.4281, 0.5713, 0.564], ["Ti", 0.3113, 0.05, 0.6085], ["Ti", 0.3929, 0.3089, 0.6033], ["N", 0.9382, 0.5187, 0.6875], ["N", 0.3638, 0.8692, 0.6255], ["Hf", 0.5344, 0.7841, 0.654], ["N", 0.0486, 0.4812, 0.9024], ["O", 0.1512, 0.7199, 0.4894], ["Ti", 0.9486, 0.8546, 0.5663], ["Ti", 0.1679, 0.1227, 0.8247], ["N", 0.1128, 0.1085, 0.9759], ["Hf", 0.3137, 0.9435, 0.7624], ["O", 0.2313, 0.2229, 0.5957], ["O", 0.297, 0.117, 0.7212], ["O", 0.1145, 0.9954, 0.8749], ["N", 0.3791, 0.8475, 0.4796], ["N", 0.7607, 0.4927, 0.571], ["O", 0.6505, 0.6868, 0.8082], ["Ti", 0.4056, 0.5531, 0.8947], ["Ti", 0.0371, 0.1193, 0.9177], ["O", 0.5493, 0.9835, 0.5833], ["Ti", 0.0553, 0.12, 0.6673], ["O", 0.514, 0.2784, 0.9511], ["O", 0.8228, 0.6115, 0.8914], ["Ti", 0.2159, 0.8308, 0.6509], ["N", 0.2984, 0.5259, 0.9438], ["N", 0.8689, 0.3878, 0.484], ["N", 0.1795, 0.2756, 0.7927], ["O", 0.3105, 0.0037, 0.5523], ["O", 0.4433, 0.7045, 0.8688], ["O", 0.0843, 0.7725, 0.6016], ["Ti", 0.2967, 0.5639, 0.7134], ["Hf", 0.1285, 0.3933, 0.8479], ["Ti", 0.5944, 0.1364, 0.5353], ["O", 0.6644, 0.231, 0.4935], ["O", 0.2043, 0.2343, 0.501], ["O", 0.5368, 0.7131, 0.5855], ["O", 0.375, 0.3711, 0.4667], ["N", 0.1596, 0.5686, 0.7627], ["N", 0.7219, 0.8249, 0.8799], ["Hf", 0.8413, 0.7091, 0.8329], ["O", 0.2183, 0.7594, 0.8992], ["Hf", 0.4195, 0.8534, 0.5501], ["O", 0.8676, 0.6403, 0.7666], ["Ti", 0.5533, 0.6477, 0.7527], ["O", 0.2711, 0.5178, 0.8519], ["Ti", 0.776, 0.7545, 0.9393], ["Ti", 0.8227, 0.2974, 0.8134], ["Ti", 0.6802, 0.3547, 0.7316], ["O", 0.546, 0.0012, 0.5013], ["O", 0.4565, 0.7733, 0.9557], ["O", 0.6534, 0.7626, 0.7196], ["N", 0.0787, 0.2656, 0.698], ["Ti", 0.2256, 0.2749, 0.7315], ["O", 0.4674, 0.2514, 0.8541], ["N", 0.6633, 0.6547, 0.9785], ["O", 0.1662, 0.0033, 0.6379], ["Ti", 0.7821, 0.9962, 0.8631], ["N", 0.1012, 0.9991, 0.7855], ["O", 0.2962, 0.4331, 0.568], ["O", 0.8663, 0.129, 0.8132], ["Hf", 0.9831, 0.505, 0.7564], ["O", 0.7774, 0.966, 0.7353], ["O", 0.2367, 0.8103, 0.8055], ["N", 0.9049, 0.9729, 0.6146], ["N", 0.6521, 0.5243, 0.7322], ["Ti", 0.6707, 0.4753, 0.6231], ["O", 0.5005, 0.45, 0.6126]]}, "definitions": "The barrier for holes is the channel's valence edge less the insulator's, and that for electrons is the insulator's conduction edge less the channel's. By our own rule, the glass's valence edge passes over one filled level for every 20 anions, which in oxides usually puts it 0.2 to 0.7 eV under the highest, and with nitrogen can put it further. Its conduction edge passes over up to as many empty levels that are spread over fewer than ten atoms.", "notes_on_the_results": {"why_null": "Most of this design's stacks have no gap, so charge can cross their interfaces and pin the line-up. The mean barriers are left null, as are those of each stack with no gap."}, "run_times": ["r²SCAN and HSE06 on the channel's crystal in our DFT code (8 atoms): 26 s on 16 vCPUs (Intel Xeon).", "melt, quench and vibrations of the glass with PET-MAD, 6 runs (107 atoms): 1,884 to 1,922 s each on 4 vCPUs (AMD EPYC).", "r²SCAN relaxation of the glass in our DFT code, with no result: 953 s on 16 vCPUs (Intel Xeon).", "r²SCAN relaxation of the glass in our DFT code, 5 runs (107 atoms): 453 to 634 s each on 16 vCPUs (Intel Xeon).", "levels of the glass in our DFT code, once with HSE06 and twice with dielectric-dependent PBE0, 5 runs (107 atoms): 403 to 906 s each on 16 vCPUs (AMD EPYC, Intel Xeon).", "melt and quench of the insulator on the channel with PET-MAD, 10 runs (225 atoms): 526 to 1,577 s each on 16 vCPUs (AMD EPYC, Intel Xeon).", "r²SCAN relaxation of the stack in our DFT code, 10 runs (225 atoms): 147 to 500 s each on 16 vCPUs (Intel Xeon)."]}